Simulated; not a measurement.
{"formula": "Ba3Ta2Se9", "space_group": "P2_1/c", "property": "relaxed structure and ground state", "method": {"name": "r²SCAN+D3", "program": "dft", "in_general": "The crystal is relaxed with density functional theory in a plane-wave PAW code, using r²SCAN+D3, with spin. That is r²SCAN, a meta-GGA functional, with the D3(BJ) correction for dispersion forces. DFT starts from a learned potential's guess (PET-MAD or PET-OMat) where that lies near the starting structure, and from the starting structure too where the guess goes far. A few collinear magnetic orders are tried wherever a moment survives, and the relaxation keeps the starting symmetry unless such an order lowers it. All this is at 0 K, for perfectly ordered crystals, without zero-point energy, spin–orbit coupling or a Hubbard U. D3 adds an attraction between pairs of atoms, whose strength goes by their elements and their numbers of neighbours. It is used with Becke–Johnson damping and without its three-body term. D4 has one, but its pair terms differ too, since they depend on charges and have other fitted numbers. In the binding between layers, chains or molecules, that difference outweighed the triples in about half of 38 crystals that we compared. For some elements the pairs' strength can change abruptly with the number of neighbours, which put steps of up to 75 meV per atom in the energies of their measured crystals as we scaled the cells. Such steps turned up with Cr, Mn, Fe, Co, Ni, Ge, Mo, Tc, Ru, Pd, In, Sn, W, Re, Tl and Pb, though seldom with some of them."}, "structure": {"cell": {"a": 7.363, "b": 12.405, "c": 17.609, "beta": 97.37}, "sites": [["Ba", "4e", 0.2374, 0.0878, 0.0847], ["Ba", "4e", 0.2475, 0.0618, 0.4174], ["Ba", "4e", 0.2518, 0.7484, 0.7471], ["Ta", "4e", 0.2156, 0.063, 0.8509], ["Ta", "4e", 0.2751, 0.0684, 0.6528], ["Se", "4e", -0.0015, 0.0235, 0.2501], ["Se", "4e", 0.0094, 0.6511, 0.5809], ["Se", "4e", 0.0071, 0.193, 0.6176], ["Se", "4e", 0.1948, 0.5841, 0.0707], ["Se", "4e", 0.2447, 0.2306, 0.7552], ["Se", "4e", 0.3193, 0.5777, 0.4384], ["Se", "4e", 0.4599, 0.2113, 0.8794], ["Se", "4e", 0.4962, 0.5125, 0.2566], ["Se", "4e", 0.4881, 0.1615, 0.5813]], "relaxed_in": "r²SCAN+D3", "starting_structure": "a measured one from the Crystallography Open Database", "before_relaxation": {"space_group": "P2_1/c", "cell": {"a": 7.358, "b": 12.374, "c": 17.593, "beta": 97.36}, "sites": [["Ba", "4e", 0.2377, 0.0887, 0.084], ["Ba", "4e", 0.2449, 0.0703, 0.4203], ["Ba", "4e", 0.246, 0.7416, 0.7472], ["Ta", "4e", 0.2196, 0.0565, 0.8505], ["Ta", "4e", 0.2747, 0.0656, 0.6539], ["Se", "4e", 0.0017, 0.025, 0.2511], ["Se", "4e", 0.0022, 0.6521, 0.582], ["Se", "4e", 0.0106, 0.1902, 0.6153], ["Se", "4e", 0.2022, 0.5868, 0.0711], ["Se", "4e", 0.256, 0.2295, 0.7588], ["Se", "4e", 0.3127, 0.5838, 0.4398], ["Se", "4e", 0.4675, 0.2045, 0.8821], ["Se", "4e", 0.4916, 0.5177, 0.2596], ["Se", "4e", 0.4952, 0.1578, 0.585]]}}, "values": {"volume_Å3_per_atom": 28.48, "density_g_per_cm3": 6.18, "formation_energy_eV_per_atom": -1.515, "band_gap_eV": 1.53, "least_direct_gap_eV": 1.53, "magnetic_order": "none"}, "measured": ["Measured at an unlisted temperature: a = 7.358 Å, b = 12.374 Å, c = 17.593 Å and β = 97.36° (Chung and Lee, Inorganic Chemistry, 2013; COD 4337480). The relaxed volume is 0.4% larger. In the measured cell, the relaxed fractional coordinates put every atom within 0.12 Å of its measured place. One Se atom's nearest Se in the measured crystal lies at 2.95 Å, and in the relaxed one those two lie 2.84 Å apart. Either the calculation or the measurement may be at fault, since published coordinates are often much less sure than the cell."], "notes_on_the_results": {"notes": ["Relaxed Ba₃Ta₂Se₉: space group P2_1/c, 56 atoms in the primitive cell, 28.48 Å³ per atom, 6.18 g/cm³", "Neighbours: Ba1 has 10 Se at 3.30 to 4.07 Å [2 more Se at 4.33 to 4.43 Å]. Ba2 has 11 Se at 3.30 to 4.09 Å [1 more Se at 4.45 Å]. Ba3 has 12 Se at 3.30 to 3.98 Å [distorted BaSe₁₂ anticuboctahedron]. Ta1 and Ta2 have 6 Se at 2.39 to 3.03 Å [TaSe₆ octahedron, uneven bonds, angles 58 to 106°]. Se1 and Se8 have 2 Ta (1 at 2.47 to 2.50 and 1 at 2.96 to 3.03 Å) and 4 Ba at 3.30 to 3.86 Å. Se2 has 1 Ta at 2.43 Å and 4 Ba (3 at 3.33 to 3.44 and 1 at 4.03 Å). Se3 has 1 Ta at 2.52 Å, 1 Se at 2.84 Å (Ta–Se–Se 61°) and 3 Ba (1 at 3.30, 1 at 3.31 and 1 at 3.69 Å). Se4 and Se6 have 1 Ta at 2.39 to 2.41 Å and 4 Ba (2 at 3.30 to 3.41 and 2 at 3.72 to 4.09 Å). Se5 has 2 Se at 2.54 and 2.84 Å, 2 Ta at 2.70 and 2.73 Å and 4 Ba at 3.66 to 3.85 Å. Se7 has 1 Se at 2.54 Å, 1 Ta at 2.58 Å (Se–Se–Ta 64°) and 2 Ba at 3.30 and 3.33 Å. Se9 has 1 Ta at 2.43 Å and 4 Ba at 3.38 to 3.62 Å. The shortest Ta–Ta distance is 3.57 Å.", "DFT ends in this structure both from the starting structure and from a learned potential's guess.", "Formation energy: −1.515 eV per atom, from bcc Ba (space group Im-3m), bcc Ta (space group Im-3m) and trigonal Se (space group P3_121).", "Magnetism: no moments survive from a start with parallel spins.", "Band gap (r²SCAN+D3): 1.53 eV, direct, at Γ."]}, "run_times": {"this_calculation": ["The learned potential PET-MAD, first guess at the structure, which DFT may not use (56 atoms): 14 s on 4 vCPUs (AMD EPYC).", "r²SCAN+D3 single point, 3 runs (56 atoms): from 63 s (30 k-points) to 2.4 min (6 k-points, spin-polarised) on 16 vCPUs (Intel Xeon), summing to 5.8 min.", "r²SCAN+D3 relaxation, 2 runs (56 atoms): 90 s (6 k-points, 11 steps) and 2.2 min (4 k-points, 8 steps) on 16 vCPUs (Intel Xeon).", "r²SCAN+D3 single point with band energies, 3 runs (56 atoms, 6 k-points): from 39 s (bands at 11 k-points) to 1.7 min (bands at 33 k-points) on 16 vCPUs (Intel Xeon), summing to 3.1 min.", "s-dftd3, D3 dispersion energies at several volumes (56 atoms): 1 s on 4 vCPUs (AMD EPYC).", "Together these used 3.4 vCPU-hours."]}}